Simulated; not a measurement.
{"material": "amorphous Hf₈₂Sc₁₃Mg₅ oxide", "nominal_atomic_percent": {"Hf": 28.42, "Mg": 1.73, "O": 65.34, "Sc": 4.51}, "how_its_cells_were_made": "The learned potential PET-MAD-S 1.6 cooled 6 melts of about 99 atoms (starting temperature 4100 to 4500 K) at 96 to 290 K/ps, with its pressure corrected to DFT's, to 45% of their starting temperature, and then to 300 K in a few ps. VASP, in r²SCAN+rVV10 without spin, then relaxed each glass's atoms and volume at 0 K. Springs kept the hot anions from pairing. So fast a quench leaves more disorder than a real glass has, and the composition may really crystallise or unmix.", "cell": "Number 2 of 6. One cell's values scatter about the glass's.", "atoms_in_the_cell": {"Hf": 28, "Mg": 2, "O": 64, "Sc": 4}, "structure": {"method": "A learned potential's quench, last relaxed in r²SCAN+rVV10 by our DFT code.", "cubic_cell_side_angstrom": 10.465, "positions_angstrom": {"Hf": [[7.77, 0.21, 3.05], [5.74, 5.19, 1.53], [10.03, 4.98, 7.25], [5.26, 2.89, 3.77], [7.67, 2.03, 9.96], [9.66, 5.13, 0.03], [5.7, 10.4, 8.14], [0.48, 6.36, 3.48], [10.28, 9.18, 1.48], [2.03, 0.63, 6.65], [2.24, 4.36, 5.42], [7.83, 7.52, 3.43], [2.79, 5.11, 8.58], [2.54, 0.87, 3.04], [7.92, 7.92, 10.46], [8.02, 1.75, 6.6], [4.54, 7.75, 9.67], [2.17, 4.15, 1.58], [0.72, 2.55, 9.0], [6.52, 4.94, 8.64], [4.45, 2.46, 9.84], [8.03, 4.46, 4.62], [5.11, 10.01, 4.93], [2.65, 10.18, 10.35], [9.94, 10.03, 8.61], [3.28, 7.85, 3.01], [9.74, 2.34, 1.66], [7.55, 7.6, 6.88]], "Mg": [[2.66, 7.97, 6.39], [5.17, 2.79, 6.78]], "O": [[4.0, 9.6, 8.95], [0.41, 5.26, 1.74], [6.67, 4.19, 3.03], [4.57, 4.16, 8.25], [6.77, 6.28, 4.79], [9.86, 8.22, 3.26], [1.48, 7.58, 2.02], [9.78, 1.41, 10.01], [0.57, 3.39, 0.39], [8.78, 8.05, 5.44], [1.62, 7.81, 4.6], [2.89, 7.2, 8.68], [1.71, 0.77, 8.75], [6.05, 0.94, 6.33], [6.35, 8.65, 9.39], [2.6, 3.3, 9.71], [1.68, 2.45, 5.6], [6.7, 9.13, 4.03], [9.81, 0.47, 2.58], [1.46, 3.94, 7.5], [7.98, 8.98, 1.89], [4.2, 1.56, 8.02], [1.28, 2.47, 2.71], [2.21, 5.1, 3.51], [3.44, 1.3, 0.83], [9.18, 3.08, 3.44], [4.2, 3.64, 2.09], [3.86, 9.73, 3.21], [9.01, 9.62, 10.38], [0.87, 9.35, 6.94], [6.08, 1.1, 3.55], [1.24, 0.25, 4.59], [3.0, 5.87, 6.56], [7.2, 6.63, 1.62], [0.44, 5.42, 5.44], [8.49, 3.67, 0.69], [3.5, 8.42, 0.75], [6.69, 3.13, 5.39], [5.79, 6.41, 7.43], [9.82, 7.22, 0.53], [8.84, 8.31, 8.22], [3.85, 1.51, 4.46], [5.92, 1.02, 9.9], [9.29, 3.34, 5.98], [9.02, 5.84, 3.56], [7.89, 0.53, 8.27], [7.01, 3.01, 8.04], [4.23, 7.8, 4.91], [3.5, 9.88, 6.28], [0.57, 5.84, 8.99], [4.3, 4.07, 5.23], [7.8, 1.42, 1.41], [9.5, 3.75, 8.74], [0.94, 9.08, 9.95], [1.59, 10.2, 1.67], [8.73, 0.66, 4.97], [10.19, 1.27, 7.28], [8.17, 5.53, 6.84], [6.07, 3.61, 10.39], [8.02, 5.99, 9.53], [6.09, 8.97, 6.67], [5.44, 6.03, 10.1], [4.55, 6.43, 2.5], [2.76, 5.57, 0.24]], "Sc": [[1.48, 7.15, 10.43], [10.37, 1.95, 4.64], [0.04, 9.07, 5.07], [4.94, 6.1, 5.59]]}}, "density": {"method": "The volume that VASP's r²SCAN+rVV10 gave after the learned potential's quench.", "known_error": "It was 4% from the measured density (root mean square) in 45 oxide glasses and dense films.", "g_per_cm3": 9.06}, "thermal_conductivity": {"method": "Calculated by the harmonic theory of Allen and Feldman, in r²SCAN+rVV10 without spin, by our plane-wave PAW DFT code. That relaxed the cell's atoms again at its volume, to 0.003 eV/Å, and found its force constants by perturbation theory, at 500 eV and Γ. They were interpolated to 4×4×4 wavevectors, with the long-ranged forces of the Born charges. A mode's diffusivity sums its couplings to the others by the heat flux, and we gave that sum's delta function a Gaussian's standard deviation of 1.2 meV, which is four spacings of the lower half of the modes. The modes have Bose–Einstein statistics, and the structure is frozen at every temperature. Anharmonicity, the long free paths of sound waves, any electrons' heat and a film's interfaces are left out.", "known_error": "It usually reads low, and it failed its check on films. For about 55 bulk oxide glasses at room temperature, it gave a median 0.8 of the measured value, and 0.65 to 1.1 for eight in ten. About a quarter of those were measured as diffusivities, which we multiplied by our own heat capacities. For 19 oxide and nitride films the median was 0.8 too, but that range was 0.5 to 1.6, and it predicted the changes between one laboratory's films no better than assuming none. In–Zn and In–Ga–Zn oxides read 0.45 to 0.75, and no oxide of Hf or Zr could be checked. Other temperatures are nearly unchecked, and the cold values can be much lower still, as Si₃N₄'s was at 100 K.", "cautions": ["Some of these results are doubtful; see the notes after them."], "at_300_k_w_per_m_k": 0.936, "along_x_y_and_z_at_300_k_w_per_m_k": [0.979, 0.894, 0.935], "by_temperature_w_per_m_k": {"100 K": 0.462, "150 K": 0.636, "200 K": 0.77, "250 K": 0.867, "300 K": 0.936, "400 K": 1.02, "500 K": 1.07, "600 K": 1.1}, "notes_on_the_results": {"cautions": ["In this cell, some interpolated modes away from Γ are imaginary, and are left out.", "In this cell, halving or doubling the Gaussian changes the value at 100 K by 20%."]}}, "dielectric_response": {"method": "Perturbation theory in r²SCAN+rVV10 by our DFT code, on a shifted 2×2×2 mesh, with the ions' part from the harmonic modes at Γ. One soft mode can dominate that part in a cell.", "known_error": "These weren't themselves checked against measurements. In 356 oxide cells both constants were a median 2% above those of a method in VASP, whose static constant erred by about 25% against measured oxides. That one was 1.6 to 1.8 times too high for five of nine films with much La or Zr, and only 0.4 to 0.6 of the four highest measured constants, those of Nb₂O₅, SrTa₂O₆, LaLuO₃ and a bismuth borate.", "electronic_dielectric_constant": 4.51, "static_dielectric_constant": 26.5, "mean_born_charges_e": {"Hf": 5.04, "Mg": 2.24, "O": -2.51, "Sc": 3.82}}, "notes_on_the_results": {"remarks": ["3 of the 6 melts showed Bragg peaks at first, and ended amorphous only when cooled again, faster."]}, "run_times": ["r²SCAN+rVV10 relaxation, perturbation theory with a field and Allen–Feldman sums in our DFT code (98 atoms): 467 s on 16 vCPUs (AMD EPYC)."]}